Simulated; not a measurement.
{"formula": "Hf3TaC4", "space_group": "R-3m", "property": "optical response and colour of a metal", "method": {"name": "r²SCAN", "program": "dft", "known_error": "In our tests on 21 metals, its reflectance near 633 nm missed the measured one by 4 percentage points in the median, but by 19 to 28 in copper, TiN and AuAl₂, and in an earlier test by 38 in VN."}, "notes": ["The spectrum is that of independent particles, without local fields or spin–orbit coupling. The free electrons' damping isn't calculated, but taken as 0.1 eV. The transitions between bands are smeared by 0.1 eV, and their lifetimes, which would smooth peaks and dips, are left out.", "A reflectance is a flat surface's at normal incidence, and the colour is that of its mirror reflection in daylight. They and ε are means over polarisations. The film is free-standing and has that mean ε, and the sunlight is AM1.5G. The sphere is far smaller than the wavelength, and a value for a range is a mean over photon energy. The dip is the lowest clear local minimum from 390 to 750 nm, and its place is only rough.", "The lowest plasmon is taken as the first energy at which ε₁ rises through zero with an ε₂ under 2, or under 5 if that zero is sharp. The strongest peak of energy loss can lie far higher. Over 8 eV ε₁ often grazes zero, so the plasmon can be many eV wide, and another zero could have counted. Its energy hasn't been tested against measurement."], "values": {"unscreened_plasma_energy_of_free_electrons_eV": 4.92, "least_unscreened_plasma_energy_over_polarisations_eV": 4.67, "polarisation_of_plasmon_and_onset": "none, as they are those of the mean ε", "lowest_plasmon_eV": 21.96, "interband_onset_eV": null, "reflectance_percent": {"450 nm": 38, "550 nm": 39, "633 nm": 36, "650 nm": 35}, "permittivity_at_633_nm": {"ε1": 8.0, "ε2": 9.7}, "dip_in_reflectance": {"wavelength_nm": 720, "reflectance_percent": 32}, "interband_ε2": {"0.5 eV": 31, "0.75 eV": 15, "1 eV": 11, "1.25 eV": 9.0, "1.5 eV": 7.0, "2 eV": 9.9, "3 eV": 11, "5 eV": 11}, "colour_CIELAB": {"L*": 68, "a*": -3, "b*": 0, "C*": 3}, "sunlight_absorbed_by_an_opaque_piece_percent": 53, "daylight_through_a_10_nm_film_percent": 36, "width_of_hyperbolic_range_eV": 0.0, "absorption_of_a_small_sphere_in_water_um2_per_um3": {"400 to 700 nm": 13, "700 to 1350 nm": 11}, "mean_interband_ε2_from_800_to_2500_nm": 13}, "structure": {"cell": {"a": 3.245, "c": 31.853}, "sites": [["Hf", "3a", 0, 0, 0], ["Hf", "6c", 0, 0, 0.2493], ["Ta", "3b", 0, 0, 0.5], ["C", "6c", 0, 0, 0.1273], ["C", "6c", 0, 0, 0.3758]], "relaxed_in": "r²SCAN", "starting_structure": "a calculated one, made by putting other elements into a structure from the Materials Project or the Crystallography Open Database and relaxing it with the learned potential PET-OMat"}, "ground_state": {"method": "r²SCAN", "program": "dft", "energy_above_hull_meV_per_atom": 10, "magnetic_order": "none"}, "notes_on_the_results": {"notes": ["The free electrons' plasma energy is 4.92 eV (5.0 across c and 4.7 along c). The mean ε₁ first rises through zero at 1.46 eV, but with an ε₂ of 7.9 that is too damped to count as a plasmon. The lowest zero that is sharp, or has little loss, is the plasmon at 21.96 eV.", "Up to 8 eV, the mean ε₂ of the transitions between bands has local peaks of 12 at 2.3 eV and 12 at 5.3 eV. It is already over 1 at 0.3 eV, the lowest energy that is looked at, so no onset is given. A clear window, in which it stays under 1 just above the plasmon, is looked for only where the plasmon lies under 5 eV.", "At 633 nm, depending on the polarisation, it reflects 37% across c and 34% along c, a contrast of 3 points.", "Between 0.5 and 5 eV, a small sphere of it in water absorbs with its most prominent peak at 1.43 eV, where its cross-section for each volume is 17 μm² per μm³ and ε is −2.0 + 7.3i for the polarisation that absorbs most. By 5 eV that cross-section has risen further, to 32. The sphere's plasmon needs ε₁ near −3.5 and a small ε₂.", "From 7.78 eV to 7.90 eV, ε₁ is negative for one polarisation and positive for another, and that is the widest of several such stretches. But to count as hyperbolic it has to be larger in size than ε₂ in both, and no such range is 0.05 eV wide. Within that stretch it comes nearest at 7.84 eV, where ε is −0.24 + 7.8i across c and 0.25 + 7.7i along c.", "The remaining notes are on the crystal's structure and ground state.", "The crystal lies 10 meV per atom above another structure of this formula, one from Alexandria in space group Cmmm."]}, "run_times": {"this_property": ["r²SCAN single point with independent-particle optics (8 atoms, 675 k-points, 52 empty bands): 5.8 min on 4 vCPUs (AMD EPYC)."]}}